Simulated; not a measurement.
{"formula": "ZnSnP2O7", "space_group": "P-1", "property": "effective masses", "method": {"name": "r²SCAN without spin–orbit coupling or phonons, as the bare bands' conductivity masses, averaged over each edge's carriers at 300 K", "program": "The DFT code and BoltzTraP2 26.3.1", "known_error": "We have no test on bands as narrow as its holes', whose masses depend strongly on the functional, and whose real carriers often hop as small polarons, while in our tests the electrons' masses of 12 semiconductors were 8% off HSE06's."}, "notes": ["A carrier's mass is the harmonic mean over directions.", "The distance to the next band is the least at one k-point, among the states within 0.1 eV of the edge.", "Coordinates of k are in the reciprocal axes of the conventional cell.", "The remaining notes are on the crystal's structure and ground state.", "The gap in r²SCAN is typically 20 to 30% too narrow, by our tests."], "caution": "The crystal's structure or ground state is in some doubt; see the notes after the results.", "structure": {"cell": {"a": 6.676, "b": 6.627, "c": 6.896, "alpha": 87.35, "beta": 81.29, "gamma": 65.32}, "sites": [["Zn", "2i", 0.1002, 0.3345, 0.3136], ["Sn", "2i", 0.2406, 0.8968, 0.843], ["P", "2i", 0.2491, 0.7649, 0.3827], ["P", "2i", 0.328, 0.3376, 0.8708], ["O", "2i", 0.1124, 0.624, 0.4182], ["O", "2i", 0.1161, 0.9976, 0.3102], ["O", "2i", 0.1416, 0.5659, 0.854], ["O", "2i", 0.3211, 0.1685, 0.7352], ["O", "2i", 0.3463, 0.2655, 0.0845], ["O", "2i", 0.3644, 0.7656, 0.5553], ["O", "2i", 0.4428, 0.6354, 0.205]], "relaxed_in": "r²SCAN", "starting_structure": "a calculated one from the Materials Project"}, "values": {"electron_mass_mₑ": 0.92, "electron_masses_by_direction_mₑ": {"at 26° from [10−1]": 0.48, "at 7° from b": 1.3, "at 15° from [101]": 2.6}, "electron_density_of_states_mass_mₑ": 1.1, "effective_density_of_conduction_states_at_300_K_per_cm3": 3e+19, "conduction_bottom_at": "Γ", "distance_to_the_next_conduction_band_eV": 0.56, "hole_mass_mₑ": 6.5, "hole_masses_by_direction_mₑ": {"at 12° from the normal to the ac plane": 3.4, "at 22° from the normal to the bc plane": 8.2, "at 18° from c": 23}, "hole_density_of_states_mass_mₑ": 9.5, "effective_density_of_valence_states_at_300_K_per_cm3": 7.3e+20, "valence_top_at": "near k = (0.27, 0.4, 0.09)", "distance_to_the_next_valence_band_eV": 0.76}, "ground_state": {"method": "r²SCAN", "program": "dft", "energy_above_hull_meV_per_atom": 53, "magnetic_order": "none"}, "notes_on_the_results": {"notes": ["The remaining notes are on the crystal's structure and ground state.", "Another structure of this formula, one from the Materials Project in space group P2_1/c, lies 21 meV per atom below the crystal."]}, "run_times": {"this_property": ["r²SCAN single point with band energies, 5 runs (22 atoms, 48 k-points): from 10 s (bands at 266 k-points) to 29 s (bands at 320 k-points) on 16 vCPUs, summing to 96 s.", "r²SCAN single point with band energies (22 atoms, 48 k-points, bands at 1 k-point): 12 s on 4 vCPUs (AMD EPYC).", "BoltzTraP2, band interpolation and Boltzmann transport (22 atoms, 3 bands, 641 irreducible k-points): 8 s on 4 vCPUs (AMD EPYC).", "Together these used 27 vCPU-minutes."]}}